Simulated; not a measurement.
{"formula": "CrMoSe2S2", "space_group": "P-6m2", "property": "relaxed structure and formation energy", "method": {"name": "r²SCAN+rVV10", "program": "dft", "known_error": "On layered crystals in our tests, it missed measured formation enthalpies by 0.08 eV per atom and volumes by 1.9% on average. Its competing phases and elements may have used any of our builds. Put on one zero, their energies agreed within 0.13 meV per atom in nine of ten, but about one magnetic run in fifty ended in another state."}, "notes": ["A learned potential took the relaxation's first steps, and DFT finished it. No distortion of lower symmetry was looked for, except any that an order of spins or orbitals brings, so the crystal may be unstable against one.", "The hull is built from a list of measured and predicted phases of these elements, in the same method. Most of those were relaxed by a learned potential and then loosely by DFT, which in a few left the potential's cell as it was.", "In our tests the cohesive energies of 22 transition metals missed by 0.4 eV per atom on average, and a compound carries its elements' errors in proportion.", "Through its 6 Se, Cr shares edges with 6 Cr. Through its 6 S, Mo shares edges with 6 Mo.", "Our list of phases has no other structure of this formula, so none was compared.", "Its gap is called direct or indirect in the zone of the magnetic cell, which is 4 times as large as the crystal's primitive cell and folds its bands.", "r²SCAN+rVV10 can choose the wrong magnetic order, or give one to a crystal that really has none."], "caution": "Some of these results are doubtful; see the notes after them.", "structure": {"cell": {"a": 3.221, "c": 12.692}, "sites": [["Cr", "1a", 0, 0, 0], ["Mo", "1d", "1/3", "2/3", 0.5], ["Se", "2h", "1/3", "2/3", 0.1254], ["S", "2g", 0, 0, 0.3786]], "relaxed_in": "r²SCAN+rVV10", "before_relaxation": {"source": "a calculated one, made by putting other elements into a structure from the Materials Project or the Crystallography Open Database and relaxing it with the learned potential PET-OMat", "space_group": "Amm2", "cell": {"a": 19.078, "b": 3.196, "c": 5.536}, "sites": [["Cr", "2a", 0, 0, 0], ["Mo", "2b", 0.5, 0, 0.223], ["Se", "4c", 0.0826, 0, 0.3333], ["S", "4c", 0.4184, 0, 0.8897]]}}, "values": {"formation_energy_eV_per_atom": -0.759, "energy_above_hull_meV_per_atom": 89, "cohesive_energy_eV_per_atom": 4.31, "band_gap_eV": 0.29, "gap_is_direct": false, "least_direct_gap_eV": 0.7, "density_g_per_cm3": 5.39, "volume_Å3_per_atom": 19.0, "magnetic_order": "antiferromagnetic", "kind_of_order_is_decided_in_this_method": true, "net_moment_μB_per_formula_unit": 0.0, "dimensions_of_bonding": 2, "is_polar": false, "nearest_neighbours_Å": {"Mo–S": 2.42, "Cr–Se": 2.45}, "neighbours": {"Cr": "6 Se at 2.45 Å [CrSe₆ trigonal prism]", "Mo": "6 S at 2.42 Å and 6 Mo at 3.22 Å [MoS₆ trigonal prism]", "Se": "3 Cr at 2.45 Å", "S": "3 Mo at 2.42 Å"}, "shortest_distances_of_other_pairs_Å": {"Cr–Cr": 3.22}, "lowest_mixture_of_other_formulas": [{"formula": "Mo3Se4S2", "space_group": "Cmcm", "share_of_atoms": 0.5, "formation_energy_eV_per_atom": -0.834, "structure_is_from": "our own calculations"}, {"formula": "Cr2S3", "space_group": "R-3", "share_of_atoms": 0.37, "formation_energy_eV_per_atom": -1.059, "structure_is_from": "the Materials Project"}, {"formula": "Se", "share_of_atoms": 0.083}, {"formula": "Cr2Se3", "space_group": "R-3", "share_of_atoms": 0.046, "formation_energy_eV_per_atom": -0.834, "structure_is_from": "the Materials Project"}], "energy_above_that_mixture_meV_per_atom": 89}, "notes_on_the_results": {"notes": ["The crystal's relaxation moved far from the starting structure.", "The crystal's relaxation began in space group Amm2 with 6 atoms in the primitive cell, and ended within 0.03 Å of the higher symmetry of space group P-6m2.", "The strongest bonds, judged by their lengths, form layers, and the shortest contact between those is Se–S at 3.71 Å.", "The formation energy is relative to antiferromagnetic bcc Cr, bcc Mo, trigonal Se and orthorhombic S₈.", "Calculated moments can open a gap as narrow as this crystal's in one that is really a metal, as r²SCAN's do in TaSe₂, though a real gap may also be wider."]}, "run_times": {"relaxation_and_ground_state": ["r²SCAN+rVV10 single point, 7 runs (6 atoms): from 10 s (64 k-points, spin-polarised) to 26 s (288 k-points, spin-polarised, light settings) on 4 vCPUs (AMD EPYC), summing to 2.4 min.", "r²SCAN+rVV10 single point, 9 runs (spin-polarised, light settings): from 11 s (12 atoms, 216 k-points) to 35 s (24 atoms, 108 k-points) on 16 vCPUs, summing to 3.1 min.", "r²SCAN+rVV10 relaxation, 11 runs: from 16 s (6 atoms, 432 k-points, 8 steps) to 57 s (24 atoms, 48 k-points, spin-polarised, 8 steps) on 16 vCPUs, summing to 6.7 min.", "r²SCAN+rVV10 relaxation (6 atoms, 200 k-points, 2 steps): 8 s on 4 vCPUs (AMD EPYC).", "r²SCAN+rVV10 single point with band energies, 3 runs (24 atoms, 80 k-points, spin-polarised): from 42 s (bands at 17 k-points) to 1.8 min (bands at 87 k-points) on 16 vCPUs, summing to 3.6 min.", "Together these used 3.7 vCPU-hours."]}}